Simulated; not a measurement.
{"material": "amorphous SiO₂/largely crystalline HfO₂ with an oxide layer of 75% Nb and 25% Ba", "family": "dipole layers between amorphous silica and largely crystalline hafnia", "design": {"dopant": "Nb", "codopant": "Ba", "share": 25}, "added_cations_1e14_per_cm2": {"Ba": 1.81, "Nb": 5.44}, "method": "Learned potentials made this structure. NEP89 quenched the two films, and PET-MAD relaxed them, and then, with every mass set to 25 u, melted the middle of the stack at 5000 K, held it at 3200 K for 4.5 ps, cooled it to 1400 K in 9 ps and then to 100 K, and relaxed it. r²SCAN at 500 eV (PAW, Γ point, dipole correction) then relaxed it for up to 12 steps, towards 0.12 eV/Å. Atoms tagged 0 stayed where the potentials put them, and those tagged 2 moved as one body. The undoped stacks' and crystalline oxides' values were calculated beforehand in the DFT code, with the same PAW files. A threshold shift is the vacuum step of a blank, which is the same stack with a layer of HfO₂, less this stack's.", "check_against_measurements": "This method missed its check: for six elements, differences between mean shifts were 0.32 V off, where 0.25 was allowed and predicting no change gives 0.44. That supports a large change's direction, and not its size. The other quantities are unchecked. No measured shift was compared for Ba. No measured shift was compared for Nb.", "limits": "There is no silicon channel, gate metal or fixed charge, and the layer was put at the interface by hand. The potentials have no explicit long-range electrostatics. PET-MAD's energies favour large dipoles more than r²SCAN's do, so it probably exaggerates differences between layers. The slab's free faces can set its gap. The melt's height is fixed by an assumed volume for each oxide, which the added thickness mostly repeats.", "note": "This is one small glass. Its step scatters from glass to glass by 0.6 to 1.2 V, depending on the layer, so only the mean of many is a prediction. A state's shares are as the DFT code divides it among the atoms, and another division would give other shares.", "zero_of_the_shifts": "The blank only adds HfO₂ to HfO₂, which should shift nothing, yet its vacuum step lies 0.26 ± 0.05 V from that of the stack with no layer, for an unknown cause. So the zero of these shifts is unsure by about that much, and those from the blank were mostly more negative than the measured ones.", "threshold_shift_of_all_cells_V": {"mean": -0.672, "standard_error": 0.066, "cells": 127, "mean_from_the_stack_with_no_layer": -0.406}, "r2SCAN": {"vacuum_step_hafnia_less_silica_eV": -0.484, "slab_gap_eV": 3.472, "highest_filled_state_shares": {"O": 0.95, "Si": 0.0, "Hf": 0.05, "Nb": 0.0, "Ba": 0.0}, "lowest_empty_state_shares": {"O": 0.35, "Si": 0.02, "Hf": 0.0, "Nb": 0.62, "Ba": 0.01}, "threshold_shift_V": -1.46, "largest_force_left_eV_per_angstrom": 0.108, "dopants": {"Ba": {"effective_coordination_number": 5.34, "oxygen_bond_angstrom": 2.676, "share_of_its_oxygens_on_Si": 0.33, "share_of_its_oxygens_on_Hf": 0.42}, "Nb": {"effective_coordination_number": 4.96, "oxygen_bond_angstrom": 1.945, "share_of_its_oxygens_on_Si": 0.3, "share_of_its_oxygens_on_Hf": 0.52}}, "Si_O_Si_bridges": 42, "oxygens_on_one_Si": 12, "O_O_bonds": 0}, "structure_from_the_learned_potentials": {"cell_angstrom": [10.5, 10.5, 30.0], "elements": "O O O O O Si Si O Si Si Si Si O O O O O O Si O O O Si O Si Si O Si Si O O O O O O Si O O O O Si O O O O Si Si Si O O O Si Si Si O O O O O O O Si O O O Si O O Si Si O O Hf Hf O Hf Hf O Hf O O O O O Hf O O O O Hf O O Hf Hf Hf Hf Hf O Hf O O Hf Hf O O O O O O O O Hf O O Hf O Hf O O O O O Hf O O Hf O O O O O Hf O O O O Hf O Hf O O O Hf O Nb O O Nb Ba O O O Nb O O Ba O Nb O O O Nb O O O Nb O O O", "tags": "1110001010101101001111000100110001011100111010110101001111011100011100002121211222111211111221211111222121112222222222212111111221222111211212221111111111111111111111111", "positions_angstrom": [[7.197, 0.413, 10.104], [1.101, 7.876, 9.754], [5.25, 7.777, 12.554], [3.056, 2.138, 5.427], [9.836, 2.84, 7.72], [6.588, 8.017, 8.677], [9.031, 6.323, 12.097], [6.633, 6.939, 7.473], [2.664, 8.227, 9.428], [5.746, 5.693, 6.985], [5.768, 3.923, 11.355], [9.728, 3.36, 6.166], [9.898, 7.607, 12.667], [3.435, 1.598, 13.468], [7.892, 8.933, 8.522], [0.628, 0.004, 12.367], [4.562, 0.267, 6.595], [6.863, 2.815, 7.66], [6.109, 6.822, 11.576], [9.919, 2.223, 11.966], [7.648, 9.466, 12.318], [6.46, 7.483, 10.163], [1.737, 2.535, 6.261], [1.404, 1.349, 7.337], [3.181, 6.99, 6.84], [0.488, 6.386, 10.073], [0.522, 5.616, 8.669], [4.098, 9.515, 7.461], [5.522, 0.88, 16.004], [3.386, 9.488, 13.263], [2.936, 9.624, 8.613], [5.341, 8.984, 8.35], [10.031, 4.957, 6.291], [4.041, 1.418, 16.351], [1.696, 6.51, 6.439], [0.032, 0.974, 11.183], [3.393, 8.313, 10.853], [2.866, 6.88, 13.036], [3.284, 7.019, 8.475], [5.412, 4.876, 8.346], [4.409, 0.282, 13.28], [0.685, 1.534, 9.818], [7.478, 6.584, 12.376], [1.871, 3.975, 7.03], [5.127, 3.338, 12.725], [6.883, 3.196, 6.065], [1.891, 5.593, 12.863], [3.755, 3.245, 13.59], [3.531, 8.483, 6.339], [2.637, 4.145, 12.835], [0.426, 2.668, 5.305], [3.673, 8.106, 12.419], [5.512, 3.273, 8.46], [0.095, 1.511, 8.293], [9.418, 6.367, 10.521], [2.184, 9.797, 17.498], [1.275, 5.729, 11.341], [9.439, 4.983, 12.896], [6.562, 4.777, 5.936], [5.248, 0.218, 11.897], [0.386, 3.297, 15.314], [8.467, 10.223, 9.317], [9.449, 0.382, 8.195], [4.343, 6.039, 6.26], [8.344, 2.953, 5.458], [6.862, 0.285, 11.72], [5.393, 3.005, 10.057], [5.275, 5.469, 11.265], [0.892, 5.282, 7.131], [4.426, 1.811, 6.218], [4.299, 2.592, 7.641], [5.72, 2.302, 5.37], [7.42, 1.689, 24.265], [0.394, 2.597, 20.657], [2.167, 0.546, 24.684], [9.253, 5.316, 19.316], [3.919, 1.696, 24.264], [5.755, 9.269, 21.035], [9.105, 0.016, 19.505], [2.164, 5.8, 24.692], [0.417, 2.949, 22.686], [9.167, 8.239, 24.633], [2.027, 1.445, 20.87], [7.491, 6.395, 18.953], [3.819, 2.331, 20.649], [5.672, 0.546, 24.687], [5.385, 0.102, 14.55], [3.404, 3.428, 19.061], [4.656, 8.671, 18.833], [7.38, 2.566, 20.546], [9.587, 9.802, 14.545], [0.415, 5.475, 22.877], [3.915, 6.95, 24.262], [0.517, 7.83, 20.517], [9.168, 9.607, 23.155], [5.83, 5.169, 19.205], [7.45, 7.85, 20.581], [5.73, 4.006, 20.846], [8.425, 3.105, 12.918], [2.278, 6.764, 20.691], [9.165, 5.798, 24.695], [0.416, 1.692, 24.265], [5.668, 9.61, 23.159], [9.143, 4.101, 20.985], [5.667, 5.802, 24.691], [0.302, 1.177, 19.001], [7.592, 9.104, 18.995], [2.05, 4.072, 21.063], [7.42, 0.224, 22.867], [5.666, 2.988, 24.639], [9.168, 2.984, 24.647], [2.166, 9.613, 23.156], [2.164, 8.241, 24.628], [0.416, 8.201, 22.675], [7.418, 6.946, 24.264], [0.416, 0.228, 22.869], [9.167, 4.356, 23.172], [7.426, 2.947, 22.686], [5.663, 8.242, 24.634], [0.97, 5.725, 14.186], [3.918, 8.202, 22.676], [1.878, 2.049, 17.224], [2.19, 5.184, 19.313], [4.039, 6.04, 18.993], [0.364, 3.842, 19.042], [5.7, 10.372, 19.217], [9.065, 2.277, 17.102], [7.422, 8.196, 22.677], [3.916, 5.474, 22.879], [5.652, 1.459, 20.759], [3.92, 0.228, 22.871], [5.667, 4.362, 23.169], [2.169, 2.987, 24.639], [9.094, 9.324, 21.104], [2.256, 9.272, 20.691], [5.774, 6.659, 20.773], [0.415, 6.948, 24.261], [2.191, 4.583, 17.211], [4.093, 7.763, 20.452], [9.166, 0.541, 24.685], [9.22, 6.789, 20.771], [7.419, 5.474, 22.878], [2.164, 4.36, 23.168], [3.919, 2.949, 22.682], [0.23, 3.065, 17.137], [6.516, 2.151, 15.783], [6.028, 10.34, 17.099], [3.53, 3.235, 17.023], [1.581, 0.329, 15.246], [6.816, 5.266, 16.591], [7.632, 3.834, 18.841], [8.299, 3.834, 14.847], [9.495, 9.409, 12.84], [9.516, 10.221, 10.635], [5.376, 3.58, 17.663], [7.106, 7.915, 16.623], [3.793, 0.728, 19.23], [7.362, 3.562, 16.775], [9.592, 4.856, 17.027], [0.194, 9.196, 19.098], [7.436, 1.126, 19.092], [9.812, 5.205, 15.043], [7.363, 3.935, 11.505], [7.406, 1.445, 12.673], [3.844, 3.719, 15.116], [1.937, 10.484, 19.104], [9.149, 1.521, 20.926], [0.478, 6.37, 19.018], [8.991, 6.76, 15.19]]}, "structure_after_r2SCAN": {"cell_angstrom": [10.5, 10.5, 30.0], "elements": "O O O O O Si Si O Si Si Si Si O O O O O O Si O O O Si O Si Si O Si Si O O O O O O Si O O O O Si O O O O Si Si Si O O O Si Si Si O O O O O O O Si O O O Si O O Si Si O O Hf Hf O Hf Hf O Hf O O O O O Hf O O O O Hf O O Hf Hf Hf Hf Hf O Hf O O Hf Hf O O O O O O O O Hf O O Hf O Hf O O O O O Hf O O Hf O O O O O Hf O O O O Hf O Hf O O O Hf O Nb O O Nb Ba O O O Nb O O Ba O Nb O O O Nb O O O Nb O O O", "tags": "1110001010101101001111000100110001011100111010110101001111011100011100002121211222111211111221211111222121112222222222212111111221222111211212221111111111111111111111111", "positions_angstrom": [[7.181, 0.458, 10.011], [1.107, 7.863, 9.77], [5.27, 7.705, 12.534], [3.056, 2.138, 5.427], [9.836, 2.84, 7.72], [6.588, 8.017, 8.677], [9.046, 6.279, 12.091], [6.633, 6.939, 7.473], [2.66, 8.217, 9.416], [5.746, 5.693, 6.985], [5.823, 3.867, 11.328], [9.728, 3.36, 6.166], [9.886, 7.572, 12.678], [3.47, 1.491, 13.37], [7.892, 8.933, 8.522], [0.644, -0.138, 12.287], [4.562, 0.267, 6.595], [6.863, 2.815, 7.66], [6.133, 6.764, 11.55], [10.001, 2.154, 11.953], [7.584, 9.395, 12.158], [6.472, 7.448, 10.145], [1.737, 2.535, 6.261], [1.404, 1.349, 7.337], [3.181, 6.99, 6.84], [0.507, 6.362, 10.088], [0.522, 5.616, 8.669], [4.098, 9.515, 7.461], [5.66, 0.411, 15.799], [3.352, 9.41, 13.118], [2.936, 9.624, 8.613], [5.341, 8.984, 8.35], [10.031, 4.957, 6.291], [4.167, 0.95, 16.132], [1.696, 6.51, 6.439], [0.082, 0.906, 11.164], [3.449, 8.211, 10.799], [2.898, 6.806, 13.032], [3.284, 7.019, 8.475], [5.412, 4.876, 8.346], [4.407, 0.177, 13.133], [0.717, 1.486, 9.796], [7.49, 6.519, 12.357], [1.871, 3.975, 7.03], [5.169, 3.255, 12.666], [6.883, 3.196, 6.065], [1.904, 5.524, 12.872], [3.806, 3.118, 13.53], [3.531, 8.483, 6.339], [2.676, 4.091, 12.885], [0.426, 2.668, 5.305], [3.698, 8.004, 12.363], [5.512, 3.273, 8.46], [0.095, 1.511, 8.293], [9.438, 6.348, 10.515], [2.451, 9.276, 17.366], [1.304, 5.679, 11.334], [9.448, 4.914, 12.839], [6.562, 4.777, 5.936], [5.218, 0.193, 11.733], [0.375, 3.239, 14.908], [8.452, 10.235, 9.29], [9.449, 0.382, 8.195], [4.343, 6.039, 6.26], [8.344, 2.953, 5.458], [6.836, 0.256, 11.618], [5.403, 2.967, 10.034], [5.314, 5.408, 11.238], [0.892, 5.282, 7.131], [4.426, 1.811, 6.218], [4.299, 2.592, 7.641], [5.72, 2.302, 5.37], [7.632, 0.975, 24.051], [0.6, 1.956, 20.399], [2.379, -0.168, 24.47], [9.454, 4.716, 19.148], [4.131, 0.982, 24.051], [5.954, 8.593, 20.819], [9.333, -0.636, 19.293], [2.376, 5.085, 24.478], [0.629, 2.235, 22.472], [9.379, 7.525, 24.42], [2.253, 0.794, 20.651], [7.72, 5.817, 18.81], [4.065, 1.691, 20.424], [5.884, -0.168, 24.474], [5.456, -0.216, 14.295], [3.443, 2.718, 18.792], [4.924, 7.994, 18.605], [7.606, 1.922, 20.328], [9.484, 9.811, 14.421], [0.627, 4.761, 22.664], [4.127, 6.235, 24.048], [0.73, 7.163, 20.358], [9.38, 8.893, 22.942], [6.061, 4.571, 18.982], [7.665, 7.214, 20.375], [5.88, 3.303, 20.586], [8.484, 3.022, 12.87], [2.506, 6.1, 20.522], [9.377, 5.083, 24.481], [0.628, 0.978, 24.051], [5.88, 8.896, 22.946], [9.354, 3.411, 20.776], [5.879, 5.088, 24.478], [0.557, 0.51, 18.795], [7.778, 8.5, 18.781], [2.254, 3.395, 20.846], [7.632, -0.49, 22.653], [5.878, 2.274, 24.426], [9.38, 2.27, 24.434], [2.378, 8.899, 22.942], [2.376, 7.526, 24.414], [0.628, 7.487, 22.461], [7.63, 6.232, 24.05], [0.628, -0.486, 22.656], [9.379, 3.642, 22.959], [7.638, 2.233, 22.472], [5.875, 7.528, 24.42], [0.948, 5.736, 14.156], [4.13, 7.487, 22.462], [1.898, 1.622, 16.645], [2.36, 4.555, 19.141], [4.227, 5.36, 18.774], [0.518, 3.225, 18.788], [5.931, 9.758, 19.035], [9.262, 2.071, 16.796], [7.634, 7.482, 22.464], [4.128, 4.76, 22.665], [5.897, 0.782, 20.557], [4.132, -0.487, 22.658], [5.879, 3.648, 22.956], [2.381, 2.273, 24.426], [9.298, 8.648, 20.875], [2.482, 8.596, 20.568], [5.979, 5.984, 20.574], [0.627, 6.234, 24.048], [2.281, 4.066, 17.02], [4.318, 7.092, 20.25], [9.378, -0.173, 24.472], [9.434, 6.127, 20.623], [7.631, 4.759, 22.664], [2.376, 3.646, 22.955], [4.131, 2.235, 22.469], [0.47, 2.854, 16.696], [6.72, 1.619, 15.574], [6.103, 9.838, 16.881], [3.68, 2.69, 16.84], [1.636, -0.429, 15.171], [6.787, 4.736, 16.737], [7.832, 3.247, 18.664], [8.254, 3.71, 14.785], [9.422, 9.375, 12.734], [9.486, 10.223, 10.606], [5.538, 2.844, 17.548], [6.763, 7.32, 16.548], [4.023, 0.078, 19.07], [7.455, 3.025, 16.628], [9.83, 4.678, 16.877], [0.453, 8.542, 18.941], [7.68, 0.524, 18.833], [9.785, 5.127, 14.999], [7.418, 3.862, 11.448], [7.437, 1.376, 12.583], [4.064, 3.468, 15.066], [2.14, 9.828, 19.024], [9.372, 0.846, 20.696], [0.694, 5.75, 18.871], [8.869, 6.633, 15.136]]}, "run_times": ["melt and quench of 2 cells with the learned potential PET-MAD, 64 runs (169 atoms): 2,236 to 5,344 s each on 4 vCPUs (AMD EPYC, Intel Xeon).", "r²SCAN relaxation, 127 runs (169 atoms): 127 to 1,087 s each on 16 vCPUs (AMD EPYC, Intel Xeon).", "HSE06 single point, 4 runs (169 atoms): 777 to 958 s each on 16 vCPUs (Intel Xeon)."]}